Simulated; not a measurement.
{"molecule": "WF(OH)", "what": "The cross section and rate for the ionisation of fluoro(hydroxo)tungsten by electrons, with its polarisability, in the gas", "formula": "HFOW", "ligands": {"OH": "hydroxo"}, "about": "Each species is calculated as one molecule in vacuum, in its lowest form found. Molecules are chosen to fill series, and some have never been made.", "series": ["The ions of MF(OH), in the gas", "The ions of W(OH)X, in the gas", "The ions of WFX, in the gas", "The ions of WFₙ(OH), in the gas", "The ions of WF₂₋ₙ(OH)ₙ, in the gas"], "method": {"structure": "The lowest form found of the neutral, a triplet, from starts that the learned potential OrbMol-v2 proposed. It was relaxed in ωB97X-D3(BJ), in PySCF.", "cross_section": "The binary-encounter-Bethe (BEB) model of Kim and Rudd (Phys. Rev. A 50, 3954), a formula with no fitted constant, on the binding and kinetic energies of Hartree–Fock orbitals from PySCF 2.15.1. Those are in def2-TZVP. The level with the largest share (100%) of the orbital that ωB97X-D3(BJ)'s ion lacks is moved to ωB97M-V's vertical ionisation energy, as is any that lies above that, and the others keep Hartree–Fock's energies, which are often too deep. The rates depend strongly on those levels, so they're rougher than the peak. It's the total over all the ions that a collision gives, but leaves out excitation followed by autoionisation. Orbitals of like energies are listed together. Atoms beyond Ne have that basis uncontracted, and SBKJC core potentials, after Huo and Kim (Chem. Phys. Lett. 319, 576). Ionisation from those cores is left out.", "on_G₀W₀'s_levels": "The same sum, on ωB97X-D3(BJ)'s orbitals in that basis, with their binding energies from PySCF's G₀W₀ (density-fitted, by analytic continuation), and with no level moved. Each estimates a band of the photoelectron spectrum, without spin–orbit coupling, though beyond about 20 eV a real band often breaks up into satellites. Levels that DFT puts deeper than 40 eV only keep DFT's energies, and are marked so. A level's make-up is Löwdin's, in the free atoms' orbitals. Each spin has levels of its own, which only roughly stand for the ion's multiplets.", "dipole_and_polarisability": "ωB97M-V without its VV10 term, in PySCF, with all electrons in x2c-TZVPPall and diffuse functions. The polarisability is the electronic part alone, from the dipole in small static fields."}, "checks_against_measurements": ["On 1 measured peak cross section of a transition metal's compound, BEB on Hartree–Fock's levels is off by 0.30 Å² (2.0%), but that is too few to judge. BEB on G₀W₀'s levels is off by 9.7%.", "The rates, and the cross sections away from the peak, aren't checked.", "On 23 measured first photoelectron bands of transition metals' compounds (mostly closed shells), G₀W₀ is off by a mean of 0.25 eV (2.6%) and at most 0.7 eV, which passes the limit of 5% that was set beforehand. Their deeper levels aren't checked.", "On 16 measured polarisabilities (of hydrides, halides, three metallocenes and OsO4), ωB97M-V is off by a mean of 0.31 Å³ (3.6%), which passes the limit of 6% that was set beforehand, as do its trends. It had no case like this one, so this counts as unchecked."], "doubts": ["Some of these results are doubtful; see the notes after them."], "vertical_ionisation_energy_eV": {"ωB97M-V": 7.93, "PBE0-D3(BJ)": 7.54, "r²SCAN-D4": 7.3, "B2GP-PLYP-D3(BJ)": 7.72, "CCSD(T)": 7.68}, "Hartree–Fock_orbitals_[binding_eV,kinetic_eV,electrons]": [[6.9, 19.2, 1, "moved to the ionisation energy"], [9.4, 26.5, 1], [11.0, 47.0, 2], [15.0, 57.3, 2], [15.4, 58.8, 2], [17.6, 79.0, 5], [17.8, 83.3, 1], [21.3, 59.3, 2], [36.6, 76.6, 2], [42.1, 105.5, 2], [52.1, 51.0, 2], [55.8, 50.0, 2], [56.9, 49.7, 2], [94.1, 37.1, 1], [96.5, 36.5, 1], [560.6, 794.4, 2], [715.1, 1013.4, 2]], "BEB_cross_section_Å²": {"8 eV": 0.0105, "10 eV": 0.379, "12 eV": 0.92, "15 eV": 1.73, "20 eV": 3.14, "30 eV": 5.27, "50 eV": 6.98, "70 eV": 7.47, "100 eV": 7.45, "200 eV": 6.23, "500 eV": 3.85, "1000 eV": 2.39}, "its_peak": {"eV": 82, "Å²": 7.53}, "BEB_rate_coefficient_for_Maxwellian_electrons_m³_per_s": {"kT = 2 eV": {"value": 4.6e-16, "with_the_methods'_highest_and_lowest_ionisation_energies": [4.6e-16, 6.4e-16]}, "kT = 3 eV": {"value": 2.7e-15, "with_the_methods'_highest_and_lowest_ionisation_energies": [2.7e-15, 3.3e-15]}, "kT = 5 eV": {"value": 1.3e-14, "with_the_methods'_highest_and_lowest_ionisation_energies": [1.3e-14, 1.5e-14]}, "kT = 10 eV": {"value": 5.7e-14, "with_the_methods'_highest_and_lowest_ionisation_energies": [5.7e-14, 6.1e-14]}}, "on_G₀W₀'s_levels": {"G₀W₀_levels_[binding_eV,kinetic_eV,electrons,make-up]": [[7.2, 21.5, 1, "66% W 6s, 33% W 5d"], [8.8, 24.7, 1, "62% W 6s, 35% W 5d"], [8.9, 45.4, 2, "99% W 5d"], [13.8, 62.0, 4, "82% O 2p"], [15.5, 75.8, 4, "80% F 2p"], [15.8, 85.9, 2, "80% F 2p"], [19.5, 59.5, 2, "60% O 2p"], [31.8, 77.6, 2, "74% O 2s"], [36.2, 106.8, 2, "88% F 2s"], [48.2, 50.9, 2, "100% W 5p", "DFT's"], [50.4, 49.9, 4, "97% W 5p", "DFT's"], [85.5, 37.3, 2, "99% W 5s", "DFT's"], [524.4, 793.8, 2, "100% O 1s", "DFT's"], [673.8, 1012.9, 2, "100% F 1s", "DFT's"]], "BEB_cross_section_Å²": {"8 eV": 0.144, "10 eV": 0.804, "12 eV": 1.61, "15 eV": 2.68, "20 eV": 4.52, "30 eV": 6.91, "50 eV": 8.71, "70 eV": 9.16, "100 eV": 9.0, "200 eV": 7.37, "500 eV": 4.49, "1000 eV": 2.77}, "its_peak": {"eV": 76, "Å²": 9.18}, "BEB_rate_coefficient_for_Maxwellian_electrons_m³_per_s": {"kT = 2 eV": 8.5e-16, "kT = 3 eV": 4.4e-15, "kT = 5 eV": 2e-14, "kT = 10 eV": 7.8e-14}, "agreement": "Its first level, at 7.22 eV, is 8% below ωB97M-V's vertical ionisation energy without its spin–orbit shift. Its peak is 22% above that on Hartree–Fock's levels, and its rate at kT = 3 eV is 67% above theirs."}, "in_ωB97M-V": {"dipole_moment_D": 3.11, "mean_polarisability_Å³": 8.39}, "atoms_in_ωB97X-D3(BJ)_Å": "W 0.000 0.000 0.000; F -1.458 1.091 -0.304; O 1.414 -1.094 0.311; H 2.138 -1.691 0.488", "notes_on_the_results": {"doubts": ["The methods disagree on the spin of WF(OH): the singlet is lower in r²SCAN-D4, by up to 0.12 eV. The relaxed WF(OH) is taken as the triplet in every method."]}, "run_times": ["ωB97X-D3(BJ) relaxations of a neutral species, with its vibrations, and its single points in four functionals and with spin–orbit coupling, and its ions at that structure, its Hartree–Fock orbitals and its dipole in small fields, in PySCF (4 atoms): 851 s on 4 vCPUs (AMD EPYC).", "ωB97X-D3(BJ) single points of a neutral and its cation, with the neutral's Hartree–Fock orbitals and G0W0 levels, in PySCF (4 atoms): 19 s on 4 vCPUs (AMD EPYC)."]}